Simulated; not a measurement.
{"formula": "NpHCl5", "space_group": "C2/c", "property": "orbital make-up of the electronic states", "method": {"name": "r²SCAN+rVV10, with Löwdin's projections of the states", "program": "our DFT code", "known_error": "In our tests on 61 crystals, our DFT code and VASP agreed within 0.05 eV on a centre and 1 point on a share nine times in ten, but another choice of orbitals often changes a share by 10 to 60% of itself, and typically moves a centre by 0.1 eV, or by 0.3 for an early metal's d and 0.7 for a metal's p."}, "notes": ["Our DFT code projects the states on free atoms' orbitals, made orthogonal by Löwdin's method, and our own script averages over energy, so counts and shares are approximate.", "A shell's centre is the mean energy of the middle 80% of its filled states, over all its element's atoms, and its marks are the means around their 10% and 90% points. Its count includes its share of the bonds, so a formally empty shell has one too.", "Energies are from the valence-band top, and states are counted down to −12 eV, or −17 for Np 6d and Cl 3p. A shell may have gaps between its marks, so its centre is a mean and needn't be a level. Weight in a distant band can pull a mark far out, and the centre too.", "In reality the 5f states of Np are much changed by spin–orbit coupling and by correlation, which are left out, so their figures are only a rough guide.", "The shares of the highest filled and the lowest empty state are means over any states that are degenerate with them. Those within 0.3 eV can differ, since a flatter band nearby can outweigh that state.", "The rest of the states lies in shells that aren't named, such as most elements' outer s, or in no orbital, as between the atoms. Most metals' empty p shells aren't projected on, so their neighbours' counts and shares take in part of that weight.", "The d shell of Np is wide enough to take in part of the neighbours' states, so its weight in the filled states can be too high.", "The remaining notes are on the crystal's structure and ground state.", "A partly filled 5f shell has several states in r²SCAN, and a calculation can end in one that is up to 0.1 eV per atom above the lowest, with another gap and another ranking of the magnetic orders.", "The ground state's moments on neptunium are the spins alone, without the orbital moments that spin–orbit coupling brings. The real moments on neptunium, and their order, may be quite different, or they may vanish.", "r²SCAN puts the filled 5f levels of neptunium too high and the empty ones too low, so the real gap may be much wider than r²SCAN's, as it was by 1.5 to 2 eV in our tests of three dioxides.", "r²SCAN+rVV10 can choose the wrong magnetic order, or give one to a crystal that really has none."], "caution": "The crystal's structure or ground state is in some doubt; see the notes after the results.", "values": {"filled_shells": {"Np 6d": {"electrons_per_atom": 2.1, "centre_eV": null, "lower_mark_eV": null, "upper_mark_eV": -2.0}, "Np 5f": {"electrons_per_atom": 3.9, "centre_eV": -0.84, "lower_mark_eV": -2.3, "upper_mark_eV": -0.2}, "H 1s": {"electrons_per_atom": 0.5, "centre_eV": -6.17, "lower_mark_eV": -6.3, "upper_mark_eV": -5.9}, "Cl 3p": {"electrons_per_atom": 5.2, "centre_eV": -2.41, "lower_mark_eV": -4.1, "upper_mark_eV": -1.4}}, "shares_within_0.3_eV_of_the_valence_band_top_percent": {"Np 5f": 77, "Cl 3p": 23, "the rest": 1}, "shares_within_0.3_eV_of_the_conduction_band_bottom_percent": {"Np 5f": 85, "Cl 3p": 13, "the rest": 2}, "shares_of_the_highest_filled_state_percent": {"Np 5f": 66, "Cl 3p": 33, "the rest": 1}, "shares_of_the_lowest_empty_state_percent": {"Np 5f": 88, "Cl 3p": 10, "the rest": 2}, "other_spins_edge_below_the_valence_band_top_eV": 1.13, "other_spins_edge_above_the_conduction_band_bottom_eV": 0.64, "top_and_bottom_have_opposite_spins": false}, "structure": {"cell": {"a": 6.809, "b": 12.428, "c": 9.005, "beta": 107.03}, "sites": [["Np", "4c", 0.25, 0.25, 0], ["H", "4e", 0, 0.147, 0.25], ["Cl", "4e", 0, 0.6501, 0.25], ["Cl", "8f", 0.0559, 0.1427, 0.4303], ["Cl", "8f", 0.2065, 0.4024, 0.1672]], "relaxed_in": "r²SCAN+rVV10", "starting_structure": "a calculated one from the Alexandria database"}, "ground_state": {"method": "r²SCAN+rVV10", "program": "our DFT code", "energy_above_hull_meV_per_atom": 56, "magnetic_order": "ferromagnetic", "kind_of_order_is_decided_in_this_method": false}, "notes_on_the_results": {"notes": ["Part of Np 6d lies far down, among the s bands, which pull its lower mark down to −14.8 eV, and can pull its centre too, which comes out at −5.20 eV, so neither is given as a value.", "The remaining notes are on the crystal's structure and ground state.", "The magnetic order is undecided, since the lowest states are too close to rank with confidence."]}, "run_times": {"this_property": ["Our DFT code, r²SCAN+rVV10 single point with density of states (14 atoms, 75 k-points, 700-point k-mesh for the density of states, spin-polarised): 4.0 min on 16 vCPUs (Intel Xeon)."]}}